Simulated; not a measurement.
{"formula": "Cu2MgSiTe3S", "space_group": "Cm", "property": "point defect", "of": {"defect": "P on Si's site"}, "method": {"name": "r²SCAN+rVV10 supercell at one k-point, searched from several starting structures in PBEsol, corrected for its size, and set against HSE06's band edges", "program": "VASP 6.6.1, with our DFT code for the band edges and the permittivity, and pydefect 0.10.1 for the correction"}, "notes": ["Charges from +1 to −1 were calculated, in a supercell of 48 atoms whose images lie 10.9 Å apart. There, at one mean-value k-point, away from Γ, VASP relaxed eleven defect structures with PBEsol, and then, with r²SCAN+rVV10, the best at each charge that the defect held. A relaxation stops, often at its first step in the second functional, once it is predicted to gain under 4 meV more in the first or 8 meV in the second, and that gain is counted. One that runs out of steps may have up to 50 meV left. The size correction (after Kumagai and Oba) uses a static permittivity of 9.8 to 10.7 by axis.", "Only the nearest neighbours are listed, so longer bonds may be left out.", "The remaining notes are on the crystal's structure and ground state.", "r²SCAN+rVV10 puts Cu's and Ag's filled d levels too high, so such a compound's gap is typically 0.6 to 1.1 eV too narrow, and can close."], "caution": "Some of these results are doubtful; see the notes after them.", "values": {"host_band_gap_eV": 1.72, "stable_charges": [1, 0, -1], "transition_levels": [{"charges": "+1/0", "above_valence_band_eV": 0.79, "below_conduction_band_eV": 0.93}, {"charges": "0/-1", "above_valence_band_eV": 1.08, "below_conduction_band_eV": 0.63}], "formation_energy_with_fermi_level_at_valence_band_top_eV": {"+1": 1.35, "0": 2.14, "-1": 3.23}, "formation_energy_with_fermi_level_in_mid_gap_eV": 2.14, "growth_for_these_energies": {"favours_the_defect": "most", "chemical_potentials_from_elements_at_0_K_eV": {"P": -0.49, "Si": -0.02}, "in_equilibrium_with": ["the phases into which the crystal would decompose, in its place", "solid Cu₄Si from our own calculations", "solid Si₂Te₃ from our own calculations", "solid Cu₃SiTe₄ from Alexandria", "solid CuSi₂P₃ from Alexandria"]}, "unpaired_electrons": {"+1": 0, "0": 1, "-1": 0}, "capture_of_a_carrier": {"charge_before": 1, "captures": "electron", "zero_phonon_line_eV": 0.93, "relaxation_energy_eV": 0.19, "mean_phonon_energy_meV": 24, "huang_rhys_factor": 7.7, "classical_barrier_to_nonradiative_capture_eV": 0.73, "emission_peak_if_radiative_eV": 0.74, "emission_width_at_300_K_eV": 0.24}}, "structure": {"cell": {"a": 8.384, "b": 8.391, "c": 6.968, "beta": 125.8}, "sites": [["Cu", "4b", 0, 0.225, 0], ["Mg", "2a", 0.4545, 0, 0.4455], ["Si", "2a", 0.0048, 0, 0.4664], ["Te", "2a", 0.6314, 0, 0.2041], ["Te", "4b", 0.1253, 0.2365, 0.7413], ["S", "2a", 0.0916, 0, 0.2256]], "relaxed_in": "r²SCAN+rVV10", "starting_structure": "a calculated one from the Open Quantum Materials Database"}, "ground_state": {"method": "r²SCAN+rVV10", "program": "our DFT code", "energy_above_hull_meV_per_atom": 87, "magnetic_order": "none"}, "notes_on_the_results": {"notes": ["Aligned by the mean electrostatic potential, HSE06's valence-band top lies 0.47 eV below r²SCAN+rVV10's, and its conduction-band bottom 0.07 eV above r²SCAN+rVV10's, whose gap is 1.18 eV with the supercell's settings. These values leave out spin–orbit coupling, which narrows the ground state's gap by 0.08 eV. Unless it is said below, a deep level stays put while those edges move, so its depth changes by that edge's shift.", "At a charge of +1, it has 1 S at 2.17 Å and 3 Te at 2.53 to 2.56 Å, where Si had 1 S at 2.18 Å and 3 Te at 2.53 Å. At a charge of 0, with one unpaired electron and 65% of the atoms' spin on one S, three Te and one P, it has 1 S at 2.33 Å and 3 Te at 2.57 to 2.62 Å, where Si had 1 S at 2.18 Å and 3 Te at 2.53 Å. At a charge of −1, it has 1 S at 2.51 Å and 3 Te at 2.61 to 2.73 Å, where Si had 1 S at 2.18 Å and 3 Te at 2.53 Å.", "These energies put the crystal 87 meV per atom above its competing phases of other formulas, so it is taken as level with them, which narrows the chemical potentials' range or fixes them.", "At a charge of +1 the defect can capture an electron from the conduction-band bottom, which frees 0.93 eV. The atoms then move, by 3.0 amu^½ Å in mass-weighted distance, and give 0.19 eV to phonons, so the emission peaks at 0.74 eV. Of that relaxation, 0.03 eV is the correction for the cell's size, mostly for the ions' polarisation beyond it. The motion and its forces are only those within the cell. By the forces that set off that motion, the phonons' mean energy is 24 meV, and so the Huang–Rhys factor is 7.7. That makes the band 0.16 eV wide at half its height in the cold, and 0.24 eV at 300 K. The two states' parabolas cross 0.73 eV up, which is the classical barrier to capture without light. Any error in HSE06's gap passes into these energies. Stiff modes rule the phonons' mean energy, so the Huang–Rhys factor is a lower bound. In our tests in GaN, this method's emission peaks were 0.15 to 0.9 eV too low.", "No growth is in equilibrium with so unstable a crystal. Its own atoms' chemical potentials are on average 0.09 eV higher than those that are used, and one element's may be many times that, which would shift the formation energies, but not the levels."], "on_the_method": {"known_error": "Twenty donors' levels were 0.15 eV from measured ones on average, but the seven deeper than 0.1 eV were 0.4 off and the worst 1.4; formation energies were 0.5 eV off for Schottky and Frenkel pairs, nearly all in halides, and a like calculation of neutral oxygen vacancies was 0.8 eV off."}}, "run_times": {"this_property": ["Our DFT code, r²SCAN single point, 2 runs (8 atoms): 10 s (60 k-points) and 24 s (200 k-points) on 4 vCPUs (AMD EPYC).", "Our DFT code, r²SCAN single point with band energies, 2 runs (8 atoms, 60 k-points): 10 s (bands at 21 k-points) and 30 s (bands at 106 k-points) on 4 vCPUs (AMD EPYC).", "Our DFT code, HSE06 single point with band energies (8 atoms, 75 k-points, bands at 5 k-points): 2.0 min on 16 vCPUs (AMD EPYC).", "Our DFT code, r²SCAN single point with band energies (8 atoms, 100 k-points, bands at 4 k-points): 13 s on 4 vCPUs (AMD EPYC).", "Our DFT code, r²SCAN DFPT Γ-point phonons, permittivity and Born charges with their ground state (8 atoms, 120 k-points, further k-points of its own for the field's response): 71 s on 16 vCPUs (AMD EPYC).", "pydefect, finite-size charge corrections, 11 runs: 2 to 3 s each on 4 vCPUs (AMD EPYC), summing to 24 s.", "Its runs, timed or not, include those on the perfect crystal, and any on an element, but not those behind its hull of competing phases."]}}